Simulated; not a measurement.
{"material": "amorphous Al₆₂Si₃₈ oxynitride with 43% N", "nominal_atomic_percent": {"Al": 25.93, "N": 25.02, "O": 33.16, "Si": 15.89}, "how_its_cells_were_made": "The learned potential PET-MAD-S 1.6 cooled 6 melts of about 98 atoms (starting temperature 3500 to 4100 K) at 77 to 91 K/ps, with its pressure corrected to DFT's, to 45% of their starting temperature, and then to 300 K in a few ps. VASP, in r²SCAN+rVV10 without spin, then relaxed each glass's atoms and volume at 0 K. Springs kept the hot anions from pairing. So fast a quench leaves more disorder than a real glass has, and the composition may really crystallise or unmix.", "cell": "Number 2 of 6. One cell's values scatter about the glass's.", "atoms_in_the_cell": {"Al": 26, "N": 24, "O": 33, "Si": 15}, "structure": {"method": "A learned potential's quench, last relaxed in r²SCAN+rVV10 by our DFT code.", "cubic_cell_side_angstrom": 10.392, "positions_angstrom": {"Al": [[7.3, 1.41, 1.32], [9.73, 2.63, 2.96], [3.24, 5.1, 4.56], [4.61, 1.26, 10.0], [3.73, 10.01, 2.12], [7.6, 1.68, 8.93], [0.83, 8.95, 1.7], [1.67, 1.0, 5.89], [9.8, 6.47, 1.37], [0.45, 6.37, 4.33], [9.98, 0.43, 9.98], [4.91, 8.39, 9.99], [5.06, 1.06, 6.94], [2.48, 2.35, 8.73], [10.29, 7.75, 9.08], [6.54, 9.64, 3.96], [3.94, 5.21, 1.97], [1.66, 3.67, 6.11], [9.57, 10.13, 7.2], [9.8, 9.89, 4.17], [1.68, 1.66, 1.05], [5.95, 6.37, 4.2], [7.21, 4.15, 3.38], [10.14, 2.7, 8.01], [1.32, 8.34, 6.06], [5.85, 6.6, 7.41]], "N": [[3.05, 8.64, 6.65], [2.75, 1.09, 2.45], [9.7, 6.94, 5.73], [2.87, 4.04, 3.04], [0.48, 2.11, 9.73], [5.84, 8.17, 8.39], [0.28, 5.71, 2.73], [0.56, 7.6, 0.38], [9.11, 6.3, 8.51], [0.71, 3.19, 1.69], [3.18, 7.77, 9.55], [6.21, 2.18, 10.18], [8.73, 3.34, 9.1], [5.88, 4.54, 4.55], [0.41, 9.94, 5.83], [5.72, 9.82, 5.92], [4.02, 9.24, 3.89], [4.09, 6.42, 3.55], [6.72, 7.01, 5.82], [2.65, 8.38, 1.86], [2.43, 5.65, 1.05], [1.37, 2.18, 7.22], [1.11, 7.17, 7.65], [3.66, 4.01, 6.03]], "O": [[3.05, 1.99, 0.0], [0.69, 0.09, 0.91], [1.81, 7.63, 4.46], [4.61, 10.03, 0.46], [6.77, 0.36, 2.64], [8.33, 7.39, 1.2], [6.48, 0.44, 8.1], [6.43, 8.01, 3.23], [6.92, 5.79, 2.66], [3.02, 4.05, 8.58], [6.68, 3.16, 2.01], [8.87, 2.37, 1.36], [8.98, 1.31, 7.63], [8.22, 9.11, 4.66], [5.66, 4.89, 7.87], [3.44, 0.64, 5.9], [4.01, 1.33, 8.32], [10.16, 9.5, 8.76], [4.81, 4.44, 0.75], [5.62, 7.41, 0.86], [9.65, 4.93, 0.34], [8.16, 8.95, 7.07], [9.8, 1.08, 3.63], [1.77, 2.37, 4.68], [8.79, 3.74, 3.86], [7.1, 4.98, 10.29], [4.49, 2.26, 4.15], [0.14, 4.42, 7.09], [8.25, 0.54, 10.24], [1.56, 5.23, 5.18], [5.9, 2.42, 6.35], [3.85, 6.32, 7.32], [10.28, 8.65, 3.07]], "Si": [[6.2, 3.74, 0.54], [3.14, 7.85, 3.45], [6.87, 7.21, 1.83], [10.19, 6.03, 7.19], [2.85, 7.51, 7.91], [5.11, 3.29, 5.27], [8.18, 7.81, 5.73], [8.5, 4.98, 9.46], [9.89, 3.18, 0.32], [4.03, 9.53, 5.58], [3.0, 2.35, 3.5], [4.08, 4.67, 7.58], [1.48, 4.67, 2.11], [2.27, 7.22, 0.5], [6.52, 9.33, 7.42]]}}, "density": {"method": "The volume that VASP's r²SCAN+rVV10 gave after the learned potential's quench.", "known_error": "It was 4% from the measured density (root mean square) in 45 oxide glasses and dense films.", "g_per_cm3": 2.94}, "thermal_conductivity": {"method": "Calculated by the harmonic theory of Allen and Feldman, in r²SCAN+rVV10 without spin, by our plane-wave PAW DFT code. That relaxed the cell's atoms again at its volume, to 0.003 eV/Å, and found its force constants by perturbation theory, at 500 eV and Γ. They were interpolated to 4×4×4 wavevectors, with the long-ranged forces of the Born charges. A mode's diffusivity sums its couplings to the others by the heat flux, and we gave that sum's delta function a Gaussian's standard deviation of 1.7 meV, which is four spacings of the lower half of the modes. The modes have Bose–Einstein statistics, and the structure is frozen at every temperature. Anharmonicity, the long free paths of sound waves, any electrons' heat and a film's interfaces are left out.", "known_error": "It usually reads low, and it failed its check on films. For about 55 bulk oxide glasses at room temperature, it gave a median 0.8 of the measured value, and 0.65 to 1.1 for eight in ten. About a quarter of those were measured as diffusivities, which we multiplied by our own heat capacities. For 19 oxide and nitride films the median was 0.8 too, but that range was 0.5 to 1.6, and it predicted the changes between one laboratory's films no better than assuming none. In–Zn and In–Ga–Zn oxides read 0.45 to 0.75, and no oxide of Hf or Zr could be checked. Other temperatures are nearly unchecked, and the cold values can be much lower still, as Si₃N₄'s was at 100 K.", "cautions": ["Some of these results are doubtful; see the notes after them."], "at_300_k_w_per_m_k": 1.26, "along_x_y_and_z_at_300_k_w_per_m_k": [1.16, 1.37, 1.27], "by_temperature_w_per_m_k": {"100 K": 0.489, "150 K": 0.773, "200 K": 0.987, "250 K": 1.15, "300 K": 1.26, "400 K": 1.42, "500 K": 1.51, "600 K": 1.57}, "notes_on_the_results": {"cautions": ["In this cell, halving or doubling the Gaussian changes the value at 100 K by 11%."]}}, "dielectric_response": {"method": "Perturbation theory in r²SCAN+rVV10 by our DFT code, on a shifted 2×2×2 mesh, with the ions' part from the harmonic modes at Γ. One soft mode can dominate that part in a cell.", "known_error": "These weren't themselves checked against measurements. In 356 oxide cells both constants were a median 2% above those of a method in VASP, whose static constant erred by about 25% against measured oxides. That one was 1.6 to 1.8 times too high for five of nine films with much La or Zr, and only 0.4 to 0.6 of the four highest measured constants, those of Nb₂O₅, SrTa₂O₆, LaLuO₃ and a bismuth borate.", "electronic_dielectric_constant": 3.2, "static_dielectric_constant": 7.69, "mean_born_charges_e": {"Al": 2.72, "N": -2.27, "O": -1.91, "Si": 3.11}}, "run_times": ["r²SCAN+rVV10 relaxation, perturbation theory with a field and Allen–Feldman sums in our DFT code (98 atoms): 315 s on 16 vCPUs (AMD EPYC)."]}